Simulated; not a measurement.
{"property": "adsorption energy", "adsorbate": "HF", "adsorbate_name": "hydrogen fluoride", "adsorbate_formula": "HF", "surface": "α-quartz SiO₂(0001) with 9.7 geminal silanols per nm²", "series": ["Adsorption of the hydrides of C, N, O and F on α-quartz SiO₂(0001) with 9.7 geminal silanols per nm², changing the element", "Adsorption of the hydrogen halides on α-quartz SiO₂(0001) with 9.7 geminal silanols per nm², changing the halogen", "Adsorption of fluorinating gases on α-quartz SiO₂(0001) with 9.7 geminal silanols per nm², changing the gas", "Adsorption of HF on hydroxylated SiO₂, changing its form and face", "Adsorption of HF on α-quartz SiO₂(0001), changing how the surface is ended"], "definition": "The energy of the slab with one adsorbate, less those of the relaxed clean slab and the free adsorbate, so that a negative one means binding. It has no zero-point, thermal or spin–orbit term.", "method": "Plane-wave PAW DFT, with a dipole correction and Gaussian smearing of 0.01 eV, extrapolated to none. r²SCAN+rVV10 relaxed the slabs at a cutoff of 570 eV with the Γ point. rev-vdW-DF2, RPBE-D3, HSE06-D3 and ωB97M-V are self-consistent single points on those structures, at 510 eV (570 for ωB97M-V). D3 is the dftd3 library's, with zero damping for RPBE and Becke–Johnson damping for HSE06. The free adsorbate is in a box, at Γ. The DFT code's cutoffs are the middle of a smooth edge, and its single points have its search for lower electronic states. The slab's runs have no spin, and that with the adsorbate was tested for a magnetic state.", "slab": "The slab was cut from the bulk crystal, with five planes of Si. Its lowest layers are held at the bulk's places, and their cut bonds are capped with OH. Its top was annealed with the learned potential PET-MAD-S 1.6, and r²SCAN+rVV10 then chose among several forms. Its cell has 35 Si, 84 O and 28 H, and one adsorbate on one side, which is 0.70 per nm².", "search": "The learned potential PET-MAD with D3 proposed poses from 80 starts and 24 further moves. DFT took a few steps in 8 trials, and went on to relax 4. The search was for the whole molecule, and didn't look for its reactions, whose products may lie much lower. Starts were put in contact, so a barrier may lie between the gas and a structure here.", "known_errors": "Against 14 measured energies of small molecules on hydroxylated silica, r²SCAN+rVV10 failed our check. It missed them by 0.51 eV on average (95% of their mean), mostly binding too strongly, and changes between like cases by 0.30 eV (326%). The other methods' errors in the energies were 83% in rev-vdW-DF2, 78% in RPBE-D3, 101% in HSE06-D3 and 93% in ωB97M-V. All but one of those cases set a powder against the best site of a small patch of glass, which has deep hollows and strained Si. They leave out additions across a Si–O bond, by a rule made after the first results. On quartz, the one crystal, r²SCAN+rVV10's error was 5%. None of those adsorbates had F. In 76 adsorptions of molecules on silicon and, less often, its oxide and nitride, mostly weak ones, the mean differences from our values corrected to CCSD(T) were 8% (0.05 eV) for r²SCAN+rVV10, 10% for rev-vdW-DF2, 12% for ωB97M-V, 15% for RPBE-D3 and 17% for HSE06-D3. In 70 random cases, two searches that were at least as thorough as this one differed by over 0.05 eV in five (by up to 1.2 eV, or about 50%), and in a sixth only one of them found a minimum with the molecule whole. So a lower structure is missed in a few per cent or more. In 25 cases, 1.3 to 2 times the area moved the energy by 0.02 eV on average (1%), and 0.19 at most. In 27 cases on nine crystalline faces, a slab half as thick again moved it by 0.01 eV on average (1%) and 0.08 at most, but on rutile TiO₂(110) the thickness moved it by up to 0.3 eV (12%).", "adsorption_energy_eV": {"r²SCAN+rVV10": -0.58, "rev-vdW-DF2": -0.55, "RPBE-D3": -0.4, "HSE06-D3": -0.55, "ωB97M-V": -0.46}, "agreement": "The 5 functionals agree on the sign. They span 0.18 eV, or 31% of r²SCAN+rVV10's value.", "log10_of_the_desorption_rate_per_s": {"about": "Only an estimate, which takes the binding energy for the barrier. Its prefactor of 1e15 per second is assumed, and could be off by two or three powers of ten. Each 0.1 eV of error in the energy is about another, and r²SCAN+rVV10 mostly binds too strongly, so the true rate is probably higher, and may lie outside the range. A reaction may come first.", "150 °C": {"r²SCAN+rVV10": 8, "range_over_the_functionals": [8, 10]}, "300 °C": {"r²SCAN+rVV10": 10, "range_over_the_functionals": [10, 11]}}, "in_r²SCAN+rVV10": {"geometry": {"about": "A bond here is a distance within 0.4 Å of the sum of two covalent radii, or 0.3 Å with H.", "binding": "No atom of it is within bonding distance of the surface. It donates 1 hydrogen bond and accepts 1 hydrogen bond.", "hydrogen_bonds_ang": [{"adsorbate F–H···O": 1.51}, {"surface O–H···F": 1.62}], "height_of_its_lowest_F_over_the_outermost_O_ang": 1.74, "its_most_changed_bonds_free_and_adsorbed_ang": {"F–H": [[0.921, 0.973]]}, "largest_move_in_the_slab_but_for_H_ang": {"O": 0.38}, "shortest_distance_to_its_periodic_images_ang": 12.2}, "parts_of_the_energy_eV": {"straining_the_slab": 0.26, "straining_the_adsorbate": 0.08, "joining_the_two_in_those_shapes": -0.92}, "rVV10's_term_within_the_whole_eV": -0.05, "bader_charges_e": {"net_on_the_adsorbate's_atoms": -0.03, "at_its_closest_bonds_before_and_after": {"adsorbate H": [0.72, 0.74], "surface O (which had bonds to 1 H and 1 Si)": [-1.5, -1.5], "surface H (which had bonds to 1 O)": [0.64, 0.67], "adsorbate F": [-0.72, -0.77]}}, "dipole_of_the_free_adsorbate_debye": 1.79, "shift_of_the_vacuum_level_on_adsorption_eV": 0.2, "vibrations": {"about": "Harmonic and unscaled. The slab is fixed. Modes against the surface are rough, and those under 100 cm⁻¹ aren't listed.", "free_per_cm": [4092], "adsorbed_per_cm": [3027, 1008, 908, 257, 187], "change_of_zero_point_energy_on_adsorption_eV": 0.08}, "other_relaxed_structures": [{"binding": "No atom of it is within bonding distance of the surface. It donates 1 hydrogen bond and accepts 1 hydrogen bond.", "energy_from_the_same_zero_eV": -0.47}], "structure": {"about": "In Å, from the slab's nearest atom, with z along the outward normal.", "cell_ang": [[12.878, 0.0, 0.0], [-6.439, 11.153, 0.0], [0.0, 0.0, 26.0]], "adsorbate": ["F 1.67 -0.08 1.83", "H 0.97 -0.04 1.16"], "nearest_atoms_of_the_slab": ["O 0.00 0.00 0.00", "H 2.94 0.37 0.94", "H -0.36 -0.92 -0.05", "O 3.61 0.70 0.30", "Si -0.50 1.32 -0.82", "O -0.47 -2.60 0.14", "O 0.83 2.11 -1.28", "O -1.38 2.29 0.15", "O 1.76 -2.57 -1.27", "H 3.78 2.36 0.14", "Si 4.31 -0.30 -0.77", "H -1.42 -2.85 0.15"]}}, "orbital_levels_from_the_vacuum_eV": {"about": "A thin slab's edges differ from a thick crystal's, and may be those of either face. An empty level within 1.2 eV of the vacuum is left out.", "r²SCAN+rVV10": {"clean_slab_over_the_whole_zone": {"highest_filled": -8.37, "lowest_empty": -1.91}, "free_adsorbate": {"highest_filled": -10.07}, "with_the_adsorbate_on_the_mesh": {"highest_filled": -8.55, "lowest_empty": -2.09, "shares_of_those_on_the_adsorbate": [0.0, 0.01]}}, "HSE06": {"clean_slab_over_the_whole_zone": {"highest_filled": -9.29, "lowest_empty": -1.64}, "free_adsorbate": {"highest_filled": -11.42}, "with_the_adsorbate_on_the_mesh": {"highest_filled": -9.47, "lowest_empty": -1.82, "shares_of_those_on_the_adsorbate": [0.0, 0.01]}}}, "runs_below": "They are those on the slab with its adsorbate, and any that ran out of memory. The references' had like inputs, and are left out with their warnings. The first steps were stopped after six on purpose, which the DFT code can call a failure.", "run_times": ["search for poses with the learned potential PET-MAD-S 1.6.0 and D3 (149 atoms): 1,015 s on 16 vCPUs (AMD EPYC).", "r²SCAN+rVV10 first steps from several poses in the DFT code, 2 runs (149 atoms): 299 s each on 8 vCPUs (AMD EPYC).", "r²SCAN+rVV10 relaxation, 3 runs (149 atoms): 36 to 87 s each on 8 vCPUs (AMD EPYC).", "r²SCAN+rVV10 forces at displaced structures, for vibrations, in the DFT code (149 atoms): 296 s on 8 vCPUs (AMD EPYC).", "r²SCAN+rVV10 single point, 2 runs (149 atoms): 105 to 133 s each on 8 vCPUs (AMD EPYC).", "rev-vdW-DF2 and RPBE single points (149 atoms): 39 s on 8 vCPUs (AMD EPYC).", "HSE06 single point (149 atoms): 12 s on one H200.", "ωB97M-V single point (149 atoms): 16 s on one H200."]}